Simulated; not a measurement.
{"series": "The ions of PtF₂₋ₙ(acac)ₙ, in the gas", "what_changes": "the number of F ligands that acac replaces, n", "about": "These values are gathered from the members' own records, and the series may have further members that aren't given here. A pair of members is compared in the methods that have both. The methods disagree on it if two put it in opposite orders, each by more than any stated margin, and it's otherwise too close to tell if one is within that margin. Signs are counted likewise. A percentage is null where the mean size is within the margin. Agreement between methods doesn't show that they're right.", "quantities": [{"quantity": "the vertical ionisation energy, in eV", "methods_and_checks": ["Single points in PySCF, in a triple-zeta basis with diffuse functions (quadruple zeta for CCSD(T)), on ωB97X-D3(BJ) structures, with a shared spin–orbit shift and, unless the value is vertical, zero-point energy. A member may never have been made. The check that follows covers only the members that are marked as within it. On 24 measured vertical ionisation energies of transition metals' compounds (d⁰ and d¹⁰ halides and oxides, metallocenes and two carbonyls), ωB97M-V is off by a mean of 0.22 eV (2.3%), which passes the limit of 5% that was set beforehand, as do its trends."], "members": [{"member": "PtF2", "ωB97M-V": 11.46, "PBE0-D3(BJ)": 11.4, "r²SCAN-D4": 11.44, "B2GP-PLYP-D3(BJ)": 11.5, "CCSD(T)": 11.61}, {"member": "PtF(acac)", "ωB97M-V": 8.71, "PBE0-D3(BJ)": 8.45, "r²SCAN-D4": 8.16, "B2GP-PLYP-D3(BJ)": 8.65}, {"member": "Pt(acac)2", "ωB97M-V": 7.69, "PBE0-D3(BJ)": 7.35, "r²SCAN-D4": 7.1, "B2GP-PLYP-D3(BJ)": 7.5}], "agreement": {"margin": 0.05, "all methods": {"on_each_member's_sign": {"agree": 3, "disagree": 0}, "on_each_pair's_order": {"agree": 3, "disagree": 0}}, "PBE0-D3(BJ) against ωB97M-V": {"on_each_member's_sign": {"agree": 3, "disagree": 0}, "on_each_pair's_order": {"agree": 3, "disagree": 0}, "mean_difference": -0.22, "mean_absolute_difference_as_percent_of_the_mean_size": 2.4, "mean_absolute_difference_in_changes_between_members_as_percent_of_their_mean_size": 7.4}, "r²SCAN-D4 against ωB97M-V": {"on_each_member's_sign": {"agree": 3, "disagree": 0}, "on_each_pair's_order": {"agree": 3, "disagree": 0}, "mean_difference": -0.387, "mean_absolute_difference_as_percent_of_the_mean_size": 4.2, "mean_absolute_difference_in_changes_between_members_as_percent_of_their_mean_size": 15.1}, "B2GP-PLYP-D3(BJ) against ωB97M-V": {"on_each_member's_sign": {"agree": 3, "disagree": 0}, "on_each_pair's_order": {"agree": 3, "disagree": 0}, "mean_difference": -0.07, "mean_absolute_difference_as_percent_of_the_mean_size": 1.0, "mean_absolute_difference_in_changes_between_members_as_percent_of_their_mean_size": 6.1}}}, {"quantity": "the adiabatic ionisation energy, in eV", "methods_and_checks": ["Single points in PySCF, in a triple-zeta basis with diffuse functions (quadruple zeta for CCSD(T)), on ωB97X-D3(BJ) structures, with a shared spin–orbit shift and, unless the value is vertical, zero-point energy. A member may never have been made. Each ion has the lowest form that any start reached. Other isomers weren't searched for, and may lie lower. The check that follows covers only the members that are marked as within it. On 23 measured adiabatic ionisation energies of transition metals' compounds (small oxides, carbonyls, Cp compounds and three monofluorides), ωB97M-V is off by a mean of 0.22 eV (2.9%), which passes the limit of 5% that was set beforehand, as do its trends."], "members": [{"member": "PtF2", "ωB97M-V": 11.37, "PBE0-D3(BJ)": 11.3, "r²SCAN-D4": 11.38, "B2GP-PLYP-D3(BJ)": 11.42, "CCSD(T)": 11.55}, {"member": "PtF(acac)", "ωB97M-V": 8.47, "PBE0-D3(BJ)": 8.24, "r²SCAN-D4": 8.01, "B2GP-PLYP-D3(BJ)": 8.41}, {"member": "Pt(acac)2", "ωB97M-V": 7.47, "PBE0-D3(BJ)": 7.15, "r²SCAN-D4": 6.93, "B2GP-PLYP-D3(BJ)": 7.32}], "agreement": {"margin": 0.05, "all methods": {"on_each_member's_sign": {"agree": 3, "disagree": 0}, "on_each_pair's_order": {"agree": 3, "disagree": 0}}, "PBE0-D3(BJ) against ωB97M-V": {"on_each_member's_sign": {"agree": 3, "disagree": 0}, "on_each_pair's_order": {"agree": 3, "disagree": 0}, "mean_difference": -0.207, "mean_absolute_difference_as_percent_of_the_mean_size": 2.3, "mean_absolute_difference_in_changes_between_members_as_percent_of_their_mean_size": 6.4}, "r²SCAN-D4 against ωB97M-V": {"on_each_member's_sign": {"agree": 3, "disagree": 0}, "on_each_pair's_order": {"agree": 3, "disagree": 0}, "mean_difference": -0.33, "mean_absolute_difference_as_percent_of_the_mean_size": 3.7, "mean_absolute_difference_in_changes_between_members_as_percent_of_their_mean_size": 14.1}, "B2GP-PLYP-D3(BJ) against ωB97M-V": {"on_each_member's_sign": {"agree": 3, "disagree": 0}, "on_each_pair's_order": {"agree": 3, "disagree": 0}, "mean_difference": -0.0533, "mean_absolute_difference_as_percent_of_the_mean_size": 1.0, "mean_absolute_difference_in_changes_between_members_as_percent_of_their_mean_size": 5.1}}}, {"quantity": "the adiabatic electron affinity, in eV", "methods_and_checks": ["Single points in PySCF, in a triple-zeta basis with diffuse functions (quadruple zeta for CCSD(T)), on ωB97X-D3(BJ) structures, with a shared spin–orbit shift and, unless the value is vertical, zero-point energy. A member may never have been made. Each ion has the lowest form that any start reached. Other isomers weren't searched for, and may lie lower. The check that follows covers only the members that are marked as within it. On 36 measured adiabatic electron affinities of transition metals' compounds (mostly oxides and carbonyls, with only two halides), ωB97M-V is off by a mean of 0.20 eV (9.8%), which passes the limit of 12% that was set beforehand, as do its trends."], "members": [{"member": "PtF2", "ωB97M-V": 3.16, "PBE0-D3(BJ)": 3.07, "r²SCAN-D4": 2.91, "B2GP-PLYP-D3(BJ)": 3.24, "CCSD(T)": 3.21}, {"member": "PtF(acac)", "ωB97M-V": 1.88, "PBE0-D3(BJ)": 1.8, "r²SCAN-D4": 1.84, "B2GP-PLYP-D3(BJ)": 1.91}, {"member": "Pt(acac)2", "ωB97M-V": 0.02, "PBE0-D3(BJ)": 0.16, "r²SCAN-D4": 0.36, "B2GP-PLYP-D3(BJ)": -0.02}], "agreement": {"margin": 0.05, "all methods": {"on_each_member's_sign": {"agree": 2, "disagree": 0, "too_close_to_tell": 1}, "on_each_pair's_order": {"agree": 3, "disagree": 0}}, "PBE0-D3(BJ) against ωB97M-V": {"on_each_member's_sign": {"agree": 2, "disagree": 0, "too_close_to_tell": 1}, "on_each_pair's_order": {"agree": 3, "disagree": 0}, "mean_difference": -0.01, "mean_absolute_difference_as_percent_of_the_mean_size": 6.1, "mean_absolute_difference_in_changes_between_members_as_percent_of_their_mean_size": 7.3}, "r²SCAN-D4 against ωB97M-V": {"on_each_member's_sign": {"agree": 2, "disagree": 0, "too_close_to_tell": 1}, "on_each_pair's_order": {"agree": 3, "disagree": 0}, "mean_difference": 0.0167, "mean_absolute_difference_as_percent_of_the_mean_size": 12.5, "mean_absolute_difference_in_changes_between_members_as_percent_of_their_mean_size": 18.8}, "B2GP-PLYP-D3(BJ) against ωB97M-V": {"on_each_member's_sign": {"agree": 2, "disagree": 0, "too_close_to_tell": 1}, "on_each_pair's_order": {"agree": 3, "disagree": 0}, "mean_difference": 0.0233, "mean_absolute_difference_as_percent_of_the_mean_size": 3.0, "mean_absolute_difference_in_changes_between_members_as_percent_of_their_mean_size": 3.8}}}, {"quantity": "the peak of the total cross section for ionisation by electrons, in Å²", "methods_and_checks": ["The binary-encounter-Bethe (BEB) model, on PySCF's Hartree–Fock orbitals with its threshold moved to DFT's ionisation energy, or on G₀W₀'s levels from ωB97X-D3(BJ). Both have core potentials beyond Ne. On 1 measured peak cross section of a transition metal's compound, BEB on Hartree–Fock's levels is off by 0.30 Å² (2.0%), but that is too few to judge."], "members": [{"member": "PtF2", "BEB on Hartree–Fock's levels": 6.42, "BEB on G₀W₀'s levels": 7.94}, {"member": "PtF(acac)", "BEB on Hartree–Fock's levels": 19.5, "BEB on G₀W₀'s levels": 23.6}, {"member": "Pt(acac)2", "BEB on Hartree–Fock's levels": 33.3, "BEB on G₀W₀'s levels": 40.2}], "agreement": {"BEB on G₀W₀'s levels against BEB on Hartree–Fock's levels": {"on_each_member's_sign": {"agree": 3, "disagree": 0}, "on_each_pair's_order": {"agree": 3, "disagree": 0}, "mean_difference": 4.17, "mean_absolute_difference_as_percent_of_the_mean_size": 21.1, "mean_absolute_difference_in_changes_between_members_as_percent_of_their_mean_size": 20.0}}}, {"quantity": "the mean static electronic polarisability, in Å³", "methods_and_checks": ["ωB97M-V without its VV10 term, in PySCF, with all electrons in x2c-TZVPPall and diffuse functions. The polarisability is the electronic part alone, from the dipole in small static fields. The check that follows covers only the members that are marked as within it. On 16 measured polarisabilities (of hydrides, halides, three metallocenes and OsO4), ωB97M-V is off by a mean of 0.31 Å³ (3.6%), which passes the limit of 6% that was set beforehand, as do its trends."], "members": [{"member": "PtF2", "ωB97M-V": 5.11}, {"member": "PtF(acac)", "ωB97M-V": 15.7}, {"member": "Pt(acac)2", "ωB97M-V": 27.2}]}]}